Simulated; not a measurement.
{"formula": "Zr2OsPtSb2", "space_group": "I-42d", "property": "band gap", "method": {"name": "HSE06, without phonons or spin–orbit coupling, but for the values that name the coupling", "program": "dft", "known_error": "In our tests on 13 compounds of Ru, Rh or Os without moments, to which it gave under 2.3 eV, HSE06's gap was always wider than the measured one, by 0.35 eV on average."}, "notes": ["HSE06's band edges were sought on its k-mesh, at points where the ground state's bands lie at or near their edges, and where its own levels pointed to a narrower gap. So a place that symmetry doesn't fix is usually taken from those bands, and is only rough.", "The change that spin–orbit coupling makes to the gap is from HSE06 made self-consistent with it.", "Coordinates of k are in the reciprocal axes of the conventional cell."], "structure": {"cell": {"a": 6.363, "c": 12.701}, "sites": [["Zr", "8d", 0.249, 0.25, 0.125], ["Os", "4a", 0, 0, 0], ["Pt", "4b", 0, 0, 0.5], ["Sb", "8d", 0.7603, 0.25, 0.125]], "relaxed_in": "r²SCAN", "starting_structure": "a calculated one from the Open Quantum Materials Database"}, "values": {"band_gap_eV": 1.75, "gap_type": "indirect", "valence_top_at": "zone-boundary point k = (0.5, 0.5, 0)", "conduction_bottom_at": "near k = (0, 0, 0.67)", "least_direct_gap_eV": 1.97, "least_direct_gap_at": "Γ", "band_gap_with_spin_orbit_eV": 1.66, "least_direct_gap_with_spin_orbit_eV": 1.8}, "ground_state": {"method": "r²SCAN", "program": "dft", "energy_above_hull_meV_per_atom": 0, "band_gap_eV": 1.44, "band_gap_with_spin_orbit_eV": 1.38, "magnetic_order": "none"}, "run_times": {"this_property": ["HSE06 single point with band energies, 2 runs (12 atoms): 18 s (16 k-points, bands at 1 k-point) and 54 s (75 k-points, bands at 6 k-points) on 16 vCPUs (Intel Xeon).", "HSE06+SOC single point with band energies (12 atoms, 16 k-points, bands at 1 k-point): 78 s on 32 vCPUs (Intel Xeon).", "Together these used 61 vCPU-minutes."]}}